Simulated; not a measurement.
{"formula": "LaAlGe2O7", "space_group": "P2_1/c", "property": "orbital make-up of the electronic states", "method": {"name": "r²SCAN, with Löwdin's projections of the states", "program": "our DFT code", "known_error": "In our tests on 61 crystals, our DFT code and VASP agreed within 0.05 eV on a centre and 1 point on a share nine times in ten, but another choice of orbitals often changes a share by 10 to 60% of itself, and typically moves a centre by 0.1 eV, or by 0.3 for an early metal's d and 0.7 for a metal's p."}, "notes": ["Our DFT code projects the states on free atoms' orbitals, made orthogonal by Löwdin's method, and our own script averages over energy, so counts and shares are approximate.", "A shell's centre is the mean energy of the middle 80% of its filled states, over all its element's atoms, and its marks are the means around their 10% and 90% points. Its count includes its share of the bonds, so a formally empty shell has one too.", "What a shell has below the lowest energy that is counted, as in the 2s bands of N, O and F, is left out, so its count can be short.", "Energies are from the valence-band top, and states are counted down to −12 eV, or −17 for Ge 4s. A shell may have gaps between its marks, so its centre is a mean and needn't be a level. Weight in a distant band can pull a mark far out, and the centre too.", "The shares of the highest filled and the lowest empty state are means over any states that are degenerate with them. Those within 0.3 eV can differ, since a flatter band nearby can outweigh that state.", "The d shell of La is wide enough to take in part of the neighbours' states, so its weight in the filled states can be too high.", "The f shell of La is empty in the free atom, so its count is mixed in from other states, and its weight in the filled states depends much on the projection.", "The remaining notes are on the crystal's structure and ground state.", "The gap in r²SCAN is typically 20 to 30% too narrow, by our tests."], "caution": "Some of these results are doubtful; see the notes after them.", "structure": {"cell": {"a": 7.322, "b": 6.57, "c": 12.871, "beta": 117.5}, "sites": [["La", "4e", 0.2381, 0.146, 0.4749], ["Al", "4e", 0.2153, 0.1056, 0.7308], ["Ge", "4e", 0.2062, 0.6557, 0.4482], ["Ge", "4e", 0.3019, 0.5927, 0.7174], ["O", "4e", 0.0029, 0.6661, 0.9112], ["O", "4e", 0.1647, 0.6784, 0.1874], ["O", "4e", 0.1991, 0.0513, 0.8623], ["O", "4e", 0.2273, 0.1123, 0.2759], ["O", "4e", 0.2442, 0.5069, 0.5717], ["O", "4e", 0.4053, 0.6812, 0.9749], ["O", "4e", 0.4312, 0.1239, 0.7019]], "relaxed_in": "r²SCAN", "starting_structure": "a calculated one from the Materials Project"}, "values": {"filled_shells": {"La 5d": {"electrons_per_atom": 1.1, "centre_eV": -2.75, "lower_mark_eV": -5.2, "upper_mark_eV": -1.1}, "La 4f": {"electrons_per_atom": 0.2, "centre_eV": -1.91, "lower_mark_eV": -4.6, "upper_mark_eV": -0.6}, "Al 3p": {"electrons_per_atom": 0.6, "centre_eV": -3.74, "lower_mark_eV": -6.1, "upper_mark_eV": -1.9}, "Ge 4s": {"electrons_per_atom": 0.5, "centre_eV": -7.3, "lower_mark_eV": -8.4, "upper_mark_eV": -4.9}, "Ge 4p": {"electrons_per_atom": 1.0, "centre_eV": -4.13, "lower_mark_eV": -5.8, "upper_mark_eV": -2.3}, "O 2p": {"electrons_per_atom": 5.0, "centre_eV": -2.42, "lower_mark_eV": -5.6, "upper_mark_eV": -0.6}}, "shares_within_0.3_eV_of_the_valence_band_top_percent": {"O 2p": 97, "La 5d": 1, "Ge 4p": 1, "the rest": 1}, "shares_within_0.3_eV_of_the_conduction_band_bottom_percent": {"Ge 4s": 26, "O 2p": 14, "Ge 4p": 2, "La 4f": 1, "Al 3p": 1, "La 5d": 1, "the rest": 56}, "shares_of_the_highest_filled_state_percent": {"O 2p": 98, "the rest": 1}, "shares_of_the_lowest_empty_state_percent": {"Ge 4s": 26, "O 2p": 11, "Ge 4p": 1, "La 4f": 1, "the rest": 61}}, "ground_state": {"method": "r²SCAN", "program": "our DFT code", "energy_above_hull_meV_per_atom": 2, "magnetic_order": "none"}, "notes_on_the_results": {"notes": ["The rest of the states lies in shells that aren't named, such as most elements' outer s, or in no orbital, as between the atoms. At the conduction-band bottom it is so large that the named shells are a poor description. Most metals' empty p shells aren't projected on, so their neighbours' counts and shares take in part of that weight."]}, "run_times": {"this_property": ["Our DFT code, r²SCAN single point with density of states (44 atoms, 48 k-points, 360-point k-mesh for the density of states): 2.0 min on 16 vCPUs (AMD EPYC)."]}}